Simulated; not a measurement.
{"formula": "CaPtGe2", "space_group": "Cmcm", "property": "electric field gradients and quadrupole couplings", "method": {"name": "r²SCAN", "program": "dft", "known_error": "These runs use's own PAW data, which differ from the ground state's."}, "notes": ["The gradients are for atoms at rest. Vzz is the tensor's principal value of largest size. A coupling is the size of eQVzz/h, for the isotope's tabulated quadrupole moment Q (Stone, IAEA, INDC(NDS)-0833, 2021). A site's number counts its element's sites in the structure's order.", "Spin–orbit coupling is left out, which can move the gradients at and beside Pt. In our tests it moved some heavy elements' by next to nothing, and Bi's in Bi₂Se₃ by over half.", "We haven't compared a gradient at Pt with measurement, so the known error doesn't cover it."], "structure": {"cell": {"a": 4.446, "b": 15.975, "c": 8.866}, "sites": [["Ca", "4a", 0, 0, 0], ["Ca", "4c", 0, 0.2012, 0.25], ["Pt", "8f", 0, 0.3511, 0.4993], ["Ge", "4c", 0, 0.4211, 0.25], ["Ge", "4c", 0, 0.5738, 0.25], ["Ge", "8f", 0, 0.1967, 0.6017]], "relaxed_in": "r²SCAN", "starting_structure": "a calculated one from the Open Quantum Materials Database"}, "values": {"sites": {"Ca1": {"Vzz_1e21_V_per_m2": 1.86, "asymmetry": 0.41, "isotope": "43Ca", "quadrupole_coupling_size_MHz": 1.83, "highest_NQR_line_MHz": 0.386}, "Ca2": {"Vzz_1e21_V_per_m2": 1.16, "asymmetry": 0.76, "isotope": "43Ca", "quadrupole_coupling_size_MHz": 1.14, "highest_NQR_line_MHz": 0.23}, "Pt": {"Vzz_1e21_V_per_m2": -16.1, "asymmetry": 0.62, "Vzz_axis": "at 42° to its shortest bond (to Ge)"}, "Ge1": {"Vzz_1e21_V_per_m2": 12.0, "asymmetry": 0.75, "isotope": "73Ge", "quadrupole_coupling_size_MHz": 56.9, "highest_NQR_line_MHz": 9.03}, "Ge2": {"Vzz_1e21_V_per_m2": -6.5, "asymmetry": 0.49, "isotope": "73Ge", "quadrupole_coupling_size_MHz": 30.8, "highest_NQR_line_MHz": 5.03}, "Ge3": {"Vzz_1e21_V_per_m2": 7.43, "asymmetry": 0.13, "isotope": "73Ge", "quadrupole_coupling_size_MHz": 35.2, "highest_NQR_line_MHz": 5.86}}}, "ground_state": {"method": "r²SCAN", "program": "dft", "energy_above_hull_meV_per_atom": 0, "magnetic_order": "none"}, "notes_on_the_results": {"notes": ["By Löwdin's projections in the DFT code, Pt's d orbitals hold 8.96 electrons, and dxy + dx²−y² − (dxz + dyz)/2 − dz² is −0.02, with z along the axis of Vzz. These counts move charge from anions to cations, so they compare only between sites with like neighbours, and to about 0.03 electron. A positive imbalance makes Vzz more positive, but uneven p orbitals, which aren't counted, often outweigh it.", "The gradient at Pt is what is left of large parts that cancel.", "At Ca1, Ca2, Ge1, Ge2 and Ge3, a coarser mesh of k-points may change the gradient by up to a quarter, or by 0.04 × 10²¹ V/m² where it is small."]}, "run_times": {"this_property": ["r²SCAN single point with electric field gradients (16 atoms, 600 k-points): 82 s on 4 vCPUs (Intel Xeon).", "r²SCAN single point with electric field gradients on a coarser k-mesh as a check (16 atoms, 288 k-points): 87 s on 4 vCPUs (Intel Xeon).", "r²SCAN single point (16 atoms, 288 k-points): 24 s on 16 vCPUs (AMD EPYC).", "Together these used 18 vCPU-minutes."]}}